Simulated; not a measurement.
{"formula": "C7H6N4S3", "space_group": "P2_1", "property": "effective masses", "method": {"name": "r²SCAN+rVV10 without spin–orbit coupling or phonons, as the bare bands' conductivity masses, averaged over each edge's carriers at 300 K", "program": "The DFT code and BoltzTraP2 26.3.1"}, "notes": ["A carrier's mass is the harmonic mean over directions.", "The distance to the next band is the least at one k-point, among the states within 0.1 eV of the edge.", "Values are capped at 50 mₑ. A heavier mass is only rough, and the interpolation's noise can make it far too light.", "Coordinates of k are in the reciprocal axes of the conventional cell."], "caution": "Some of these results are doubtful; see the notes after them.", "structure": {"cell": {"a": 3.782, "b": 7.299, "c": 16.19, "beta": 91.81}, "sites": [["C", "2a", 0.0287, 0, 0.4439], ["C", "2a", 0.0893, 0.9387, 0.1826], ["C", "2a", 0.1854, 0.0966, 0.3011], ["C", "2a", 0.2453, 0.0739, 0.1278], ["C", "2a", 0.3429, 0.2527, 0.2692], ["C", "2a", 0.4174, 0.3671, 0.3371], ["C", "2a", 0.426, 0.0536, 0.6628], ["H", "2a", -0.1339, 0.0779, 0.4856], ["H", "2a", 0.2385, 0.9295, 0.4792], ["H", "2a", 0.1981, 0.0598, 0.7025], ["H", "2a", 0.1352, 0.3996, 0.589], ["H", "2a", 0.3386, 0.0923, 0.6005], ["H", "2a", 0.3837, 0.6565, 0.3144], ["N", "2a", 0.0587, 0.9445, 0.2621], ["N", "2a", 0.1729, 0.123, 0.3837], ["N", "2a", 0.2507, 0.0437, 0.0488], ["N", "2a", 0.313, 0.286, 0.4066], ["S", "2a", 0.0788, 0.2486, 0.8727], ["S", "2a", 0.0793, 0.8515, 0.0139], ["S", "2a", 0.4194, 0.282, 0.165]], "relaxed_in": "r²SCAN+rVV10", "starting_structure": "a measured one from the Crystallography Open Database"}, "values": {"electron_mass_mₑ": 3.7, "electron_masses_by_direction_mₑ": {"along a": 1.5, "along b": 7.6, "normal to the ab plane": "over 50"}, "electron_density_of_states_mass_mₑ": 5.3, "effective_density_of_conduction_states_at_300_K_per_cm3": 3e+20, "conduction_bottom_at": "near k = (0, 0.24, 0.5)", "distance_to_the_next_conduction_band_eV": 0.0, "hole_mass_mₑ": 5.4, "hole_masses_by_direction_mₑ": {"along a": 2.6, "along b": 5.9, "normal to the ab plane": "over 50"}, "hole_density_of_states_mass_mₑ": 6.8, "effective_density_of_valence_states_at_300_K_per_cm3": 4.5e+20, "valence_top_at": "near k = (0, 0.28, 0)", "distance_to_the_next_valence_band_eV": 0.0}, "ground_state": {"method": "r²SCAN+rVV10", "program": "dft", "energy_above_hull_meV_per_atom": 266, "magnetic_order": "none"}, "notes_on_the_results": {"notes": ["Electrons, whose edge lies at a point near k = (0, 0.24, 0.5): 1.50 mₑ along a, 7.58 along b and 140 normal to the ab plane, with a harmonic mean of 3.72. Their density-of-states mass, with all bands and valleys, is 5.26 mₑ. At the edge's own wavevector, the next band lies 0.17 eV higher. Among the states within 0.1 eV of the edge, that vertical distance falls to zero.", "The valence band comes within 0.02 eV of its top at a point near k = (0, 0.24, 0.5) too.", "Holes, whose edge lies at a point near k = (0, 0.28, 0): 2.58 mₑ along a, 5.92 along b and over 540 normal to the ab plane, with a harmonic mean of 5.38. Their band comes within 0.02 eV of that edge at a point near k = (0, 0.24, 0.5), where the gap counts as direct. Their density-of-states mass, with all bands and valleys, is 6.84 mₑ. At the edge's own wavevector, the next band lies 0.16 eV lower. Among the states within 0.1 eV of the edge, that vertical distance falls to zero.", "A check of the slopes at some points suggests that the interpolation makes the holes about 7% too light.", "The remaining notes are on the crystal's structure and ground state.", "In our tests on crystals of molecules, so narrow a gap in r²SCAN+rVV10 was typically 25 to 40% narrower than HSE06's, which may itself be too narrow."], "on_the_method": {"known_error": "We have no test on crystals of molecules or on bands as narrow as its electrons' and holes', whose masses depend strongly on the functional, and whose real carriers often hop as small polarons."}}, "run_times": {"this_property": ["r²SCAN+rVV10 single point with band energies, 7 runs (40 atoms, 20 k-points): from 7 s (bands at 1 k-point) to 52 s (bands at 320 k-points) on 16 vCPUs (AMD EPYC), summing to 3.1 min.", "BoltzTraP2, band interpolation and Boltzmann transport (40 atoms, 4 bands, 400 irreducible k-points): 14 s on 4 vCPUs (AMD EPYC).", "Together these used 50 vCPU-minutes."]}}